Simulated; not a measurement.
{"formula": "Sc6Rh2O", "space_group": "P2_1/c", "property": "orbital make-up of the electronic states", "method": {"name": "r²SCAN, with Löwdin's projections of the states", "program": "our DFT code", "known_error": "In our tests on 61 crystals, our DFT code and VASP agreed within 0.05 eV on a centre and 1 point on a share nine times in ten, but another choice of orbitals often changes a share by 10 to 60% of itself, and typically moves a centre by 0.1 eV, or by 0.3 for an early metal's d and 0.7 for a metal's p."}, "notes": ["Our DFT code projects the states on free atoms' orbitals, made orthogonal by Löwdin's method, and our own script averages over energy, so counts and shares are approximate.", "A shell's centre is the mean energy of the middle 80% of its filled states, over all its element's atoms, and its marks are the means around their 10% and 90% points. Its count includes its share of the bonds, so a formally empty shell has one too.", "What a shell has below the lowest energy that is counted, as in the 2s bands of N, O and F, is left out, so its count can be short.", "Energies are from the Fermi level, and states are counted down to −12 eV. A shell may have gaps between its marks, so its centre is a mean and needn't be a level. Weight in a distant band can pull a mark far out, and the centre too.", "Densities of states are of both spins, and are converged to about 5%, except beside narrow peaks and in dips. Those at the Fermi level are averaged over about 0.1 eV, so beside a steep edge they take in its tail.", "The rest of the states lies in shells that aren't named, such as most elements' outer s, or in no orbital, as between the atoms. Most metals' empty p shells aren't projected on, so their neighbours' counts and shares take in part of that weight.", "The d shell of Sc is wide enough to take in part of the neighbours' states, so its weight in the filled states and at the Fermi level can be too high."], "caution": "The crystal's structure or ground state is in some doubt; see the notes after the results.", "values": {"filled_shells": {"Sc 3d": {"electrons_per_atom": 1.8, "centre_eV": -1.71, "lower_mark_eV": -4.5, "upper_mark_eV": -0.2}, "Rh 4d": {"electrons_per_atom": 8.4, "centre_eV": -2.82, "lower_mark_eV": -3.4, "upper_mark_eV": -2.0}, "O 2p": {"electrons_per_atom": 5.0, "centre_eV": -6.61, "lower_mark_eV": -6.7, "upper_mark_eV": -5.4}}, "states_at_the_fermi_level_per_eV_per_atom": 0.72, "mean_states_per_eV_per_atom_in_ranges_from_the_fermi_level": {"−1.5 to 0 eV": 0.63, "−0.3 to 0 eV": 0.8, "0 to 0.3 eV": 0.67, "0 to 1.5 eV": 0.97}, "shares_at_the_fermi_level_percent": {"Sc 3d": 76, "Rh 4d": 8, "the rest": 15}, "states_at_the_fermi_level_per_eV_per_atom_of_its_element": {"Sc 3d": 0.82, "Rh 4d": 0.27, "O 2p": 0.021}}, "structure": {"cell": {"a": 5.933, "b": 8.307, "c": 8.037, "beta": 123.65}, "sites": [["Sc", "4e", 0.1832, 0.0397, 0.3305], ["Sc", "4e", 0.215, 0.7407, 0.5654], ["Sc", "4e", 0.3432, 0.1283, 0.03], ["Rh", "4e", 0.2664, 0.078, 0.6826], ["O", "2a", 0, 0, 0]], "relaxed_in": "r²SCAN", "starting_structure": "a calculated one from the Alexandria database"}, "ground_state": {"method": "r²SCAN", "program": "our DFT code", "energy_above_hull_meV_per_atom": 33, "magnetic_order": "ferromagnetic", "kind_of_order_is_decided_in_this_method": false}, "notes_on_the_results": {"notes": ["Within 1.5 eV of the Fermi level the density of states, per eV and atom and averaged over about 0.1 eV, is highest (1.46) at +1.25 eV. Within 1.5 eV of the Fermi level it is lowest (0.43) at the lower end of that range.", "The remaining notes are on the crystal's structure and ground state.", "The magnetic order is undecided, since the lowest states are too close to rank with confidence. DFT often gives a metal weak moments that the real one lacks, so this one's may not be real."]}, "run_times": {"this_property": ["Our DFT code, r²SCAN single point with density of states (18 atoms, 180 k-points, 960-point k-mesh for the density of states, spin-polarised): 3.1 min on 16 vCPUs (AMD EPYC)."]}}